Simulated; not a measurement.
{"formula": "Sr2PdH6", "space_group": "I4/mmm", "property": "optical response and colour of a metal", "method": {"name": "r²SCAN", "program": "dft", "known_error": "In our tests on 21 metals, its reflectance near 633 nm missed the measured one by 4 percentage points in the median, but by 19 to 28 in copper, TiN and AuAl₂, and in an earlier test by 38 in VN."}, "notes": ["The spectrum is that of independent particles, without local fields or spin–orbit coupling. The free electrons' damping isn't calculated, but taken as 0.1 eV. The transitions between bands are smeared by 0.1 eV, and their lifetimes, which would smooth peaks and dips, are left out.", "The lowest plasmon is taken as the first energy at which ε₁ rises through zero with an ε₂ under 2, or under 5 if that zero is sharp. The strongest peak of energy loss can lie far higher."], "caution": "The crystal's structure or ground state is in some doubt; see the notes after the results.", "values": {"unscreened_plasma_energy_of_free_electrons_eV": 4.24, "least_unscreened_plasma_energy_over_polarisations_eV": 0.5, "polarisation_of_plasmon_and_onset": "across c", "lowest_plasmon_eV": 2.75, "interband_onset_eV": 0.41, "width_of_clear_window_above_plasmon_eV": 0.75, "reflectance_percent": {"450 nm": 22, "550 nm": 61, "633 nm": 63, "650 nm": 63}, "permittivity_at_633_nm": {"ε1": -1.0, "ε2": 0.68}, "dip_in_reflectance": {"wavelength_nm": 390, "reflectance_percent": 9}, "interband_ε2": {"0.5 eV": 1.8, "0.75 eV": 4.0, "1 eV": 5.1, "1.25 eV": 3.6, "1.5 eV": 1.4, "2 eV": 0.4, "3 eV": 2.2, "5 eV": 1.8}, "plasmonic_quality_−ε1/ε2_at_633_nm": 1.5, "colour_CIELAB": {"L*": 81, "a*": -10, "b*": 37, "C*": 39}, "sunlight_absorbed_by_an_opaque_piece_percent": 44, "daylight_through_a_10_nm_film_percent": 77, "width_of_hyperbolic_range_eV": 2.33, "absorption_of_a_small_sphere_in_water_um2_per_um3": {"400 to 700 nm": 42, "700 to 1350 nm": 4.6}, "mean_interband_ε2_from_800_to_2500_nm": 3.5}, "structure": {"cell": {"a": 3.831, "c": 14.209}, "sites": [["Sr", "4e", 0, 0, 0.353], ["Pd", "2a", 0, 0, 0], ["H", "4c", 0, 0.5, 0], ["H", "4d", 0, 0.5, 0.25], ["H", "4e", 0, 0, 0.1172]], "relaxed_in": "r²SCAN", "starting_structure": "a calculated one, made by putting other elements into a structure from the Materials Project or the Crystallography Open Database and relaxing it with the learned potential PET-OMat"}, "ground_state": {"method": "r²SCAN", "program": "dft", "energy_above_hull_meV_per_atom": 13, "magnetic_order": "none"}, "notes_on_the_results": {"notes": ["A reflectance is a flat surface's at normal incidence, and the colour is that of its mirror reflection in daylight. They and ε are means over polarisations. The film is free-standing, and the sunlight is AM1.5G. The sphere is far smaller than the wavelength, and a value for a range is a mean over photon energy. The dip is the lowest clear local minimum from 390 to 750 nm, and its place is only rough.", "The crystal is so anisotropic that the film is calculated from the whole tensor of ε, and not from its mean. The film's value is the daylight that passes through flat grains which are much wider than the wavelength, averaged over all their orientations, for unpolarised light that falls face on. A single crystal 10 nm thick would pass 59 to 89%, depending on its orientation. A film whose grains are far smaller than its thickness would pass 73%, by Bruggeman's effective medium. We haven't tested either model of the grains against a measured film, and grains of a size between them can give a value outside both.", "The free electrons' plasma energy is 4.24 eV (5.2 across c and 0.5 along c). The plasmon is given for light polarised across c, where the crystal conducts best. With the transitions between bands, the lowest plasmon lies at 2.75 eV, where that polarisation's ε₁ rises through zero and ε₂, with the free electrons' part, is 0.48. By axis, the lowest plasmons are: 2.75 eV across c and none under 8 eV (a zero at 0.19 eV is too damped) along c.", "Up to 8 eV, the mean ε₂ of the transitions between bands has local peaks of 5.3 at 1.0 eV, 3.0 at 3.7 eV and 4.5 at 7.3 eV. For light polarised across c, the ε₂ of the transitions between bands first reaches 1 at 0.41 eV. It stays under 1 from the plasmon up to 3.50 eV, which is a clear window of 0.75 eV.", "At 633 nm, by axis, ε is −4.7 + 1.0i across c and 6.4 + 0.02i along c. Depending on the polarisation, it reflects 85% across c and 19% along c, a contrast of 67 points by the unrounded values.", "Between 0.5 and 5 eV, a small sphere of it in water absorbs with its most prominent peak at 2.11 eV, where its cross-section for each volume is 199 μm² per μm³ and ε is −3.5 + 0.75i for the polarisation that absorbs most. The sphere's plasmon needs ε₁ near −3.5 and a small ε₂.", "From 0.3 eV, the lowest energy that is looked at, to 2.63 eV the crystal is hyperbolic: ε₁ is negative for one polarisation and positive for another, and in both larger in size than ε₂. The loss matters least at 1.96 eV, where ε is −4.7 + 1.0i across c and 6.4 + 0.02i along c. Its upper end is set by the negative ε₁, and just beyond it ε is −0.42 + 0.45i across c.", "The remaining notes are on the crystal's structure and ground state.", "The crystal lies 13 meV per atom above another structure of this formula, one built by analogy with a form of Sr₂PtH₆, in space group Cmce."]}, "run_times": {"this_property": ["r²SCAN single point with independent-particle optics (9 atoms, 576 k-points, 73 bands, k·p interpolation between the k-points): 62 s on 4 vCPUs (Intel Xeon)."]}}